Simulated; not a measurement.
{"formula": "ZrCu2As2", "space_group": "P-3m1", "property": "optical response and colour of a metal", "method": {"name": "r²SCAN", "program": "dft", "known_error": "In our tests on 21 metals, its reflectance near 633 nm missed the measured one by 4 percentage points in the median, but by 19 to 28 in copper, TiN and AuAl₂, and in an earlier test by 38 in VN."}, "notes": ["The spectrum is that of independent particles, without local fields or spin–orbit coupling. The free electrons' damping isn't calculated, but taken as 0.1 eV. The transitions between bands are smeared by 0.1 eV, and their lifetimes, which would smooth peaks and dips, are left out.", "A reflectance is a flat surface's at normal incidence, and the colour is that of its mirror reflection in daylight. They and ε are means over polarisations. The film is free-standing and has that mean ε, and the sunlight is AM1.5G. The sphere is far smaller than the wavelength, and a value for a range is a mean over photon energy. The dip is the lowest clear local minimum from 390 to 750 nm, and its place is only rough.", "r²SCAN puts the filled d bands of Cu too high, so any transitions from them begin too low, in a true metal by some tenths of an eV.", "The lowest plasmon is taken as the first energy at which ε₁ rises through zero with an ε₂ under 2, or under 5 if that zero is sharp. The strongest peak of energy loss can lie far higher. Over 8 eV ε₁ often grazes zero, so the plasmon can be many eV wide, and another zero could have counted. Its energy hasn't been tested against measurement."], "structure": {"cell": {"a": 3.947, "c": 6.345}, "sites": [["Zr", "1a", 0, 0, 0], ["Cu", "2d", "1/3", "2/3", 0.3609], ["As", "2d", "1/3", "2/3", 0.7512]], "relaxed_in": "r²SCAN", "starting_structure": "a calculated one from the Alexandria database"}, "values": {"unscreened_plasma_energy_of_free_electrons_eV": 2.67, "least_unscreened_plasma_energy_over_polarisations_eV": 2.42, "polarisation_of_plasmon_and_onset": "along c", "lowest_plasmon_eV": 17.76, "interband_onset_eV": null, "reflectance_percent": {"450 nm": 49, "550 nm": 47, "633 nm": 44, "650 nm": 44}, "permittivity_at_633_nm": {"ε1": 9.3, "ε2": 15}, "dip_in_reflectance": {"wavelength_nm": 650, "reflectance_percent": 44}, "interband_ε2": {"0.5 eV": 23, "0.75 eV": 26, "1 eV": 26, "1.25 eV": 22, "1.5 eV": 18, "2 eV": 15, "3 eV": 17, "5 eV": 8.8}, "colour_CIELAB": {"L*": 74, "a*": -2, "b*": -3, "C*": 4}, "sunlight_absorbed_by_an_opaque_piece_percent": 51, "daylight_through_a_10_nm_film_percent": 25, "width_of_hyperbolic_range_eV": 0.0, "absorption_of_a_small_sphere_in_water_um2_per_um3": {"400 to 700 nm": 11, "700 to 1350 nm": 5.5}, "mean_interband_ε2_from_800_to_2500_nm": 23}, "ground_state": {"method": "r²SCAN", "program": "dft", "energy_above_hull_meV_per_atom": 0, "magnetic_order": "none"}, "notes_on_the_results": {"notes": ["The free electrons' plasma energy is 2.67 eV (2.4 across c and 3.1 along c). The plasmon is given for light polarised along c, where the crystal conducts best. That polarisation's ε₁ first rises through zero at 0.66 eV, but with an ε₂ of 27 that is too damped to count as a plasmon. The lowest zero that is sharp, or has little loss, is the plasmon at 17.76 eV.", "Up to 8 eV, the mean ε₂ of the transitions between bands has local peaks of 27 at 0.9 eV, 19 at 2.6 eV and 8.7 at 6.2 eV. For light polarised along c, the ε₂ of the transitions between bands is already over 1 at 0.3 eV, the lowest energy that is looked at, so no onset is given. A clear window, in which it stays under 1 just above the plasmon, is looked for only where the plasmon lies under 5 eV.", "At 633 nm, depending on the polarisation, it reflects 46% across c and 38% along c, a contrast of 8 points.", "The absorption of a small sphere of it in water has no strong, clear peak between 0.5 and 5 eV, but rises to 54 μm² per μm³ by 5 eV. The sphere's plasmon needs ε₁ near −3.5 and a small ε₂.", "From 3.08 eV to 4.32 eV, ε₁ is negative for one polarisation and positive for another, and that is the widest of several such stretches. But to count as hyperbolic it has to be larger in size than ε₂ in both, and no such range is 0.05 eV wide. Within that stretch it comes nearest at 3.24 eV, where ε is −1.5 + 14i across c and 2.2 + 15i along c."]}, "run_times": {"this_property": ["r²SCAN single point with independent-particle optics (5 atoms, 847 k-points, 72 bands, k·p interpolation between the k-points): 50 s on 4 vCPUs (AMD EPYC)."]}}